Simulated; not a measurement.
{"formula": "SmCoAsO", "space_group": "P4/nmm", "property": "magnetic ground state among collinear orders", "method": {"name": "r²SCAN", "program": "our DFT code", "known_error": "On metals of V to Ni other than oxides and halides in our tests, it told rightly whether a magnet has a net moment or is an antiferromagnet in 82 of 96, made strong magnets' net moments 14% too large on average, and gave moments to 13 of 22 that have no magnetic order. Its competing phases and elements may have used any of our builds. Put on one zero, their energies agreed within 0.13 meV per atom in nine of ten, but about one magnetic run in fifty ended in another state."}, "notes": ["The moments are spins alone, and a site's is that within a sphere whose radius is about 0.4 of its atom's shortest bond.", "The polarisation is averaged over about 0.1 eV.", "Moments that are too large can reverse the polarisation's sign, as they do in iron.", "Sm is calculated as trivalent, with its 4f electrons held in the core, so their moment and levels are left out. Its PAW file is pslibrary's, regenerated with an added f projector that was set by agreement with VASP.", "In our tests r²SCAN made most magnetic metals' net moments too large, a few by over half. A weak moment can be several times too large, and even a large one may not be real."], "caution": "Some of these results are doubtful; see the notes after them.", "values": {"magnetic_order_without_4f_moments": "ferromagnetic", "kind_of_order_is_decided_in_this_method": false, "net_moment_without_4f_moments_μB_per_formula_unit": 0.57, "magnetisation_without_4f_moments_T": 0.1, "site_moments_without_4f_moments_μB": {"Co": 0.62}, "spin_polarisation_at_fermi_level_percent_without_4f_moments": 35, "list_of_orders": [{"order": "parallel spins", "energy_meV_per_magnetic_atom": 0}, {"order": "spins opposed in none of the Co–Co pairs at 2.80 Å, none at 3.96 Å and all at 8.17 Å", "energy_meV_per_magnetic_atom": 0.2}, {"order": "spins opposed in half of the Co–Co pairs at 2.80 Å, all at 3.96 Å and all at 8.17 Å (1.0 μB on Co)", "energy_meV_per_magnetic_atom": 29}, {"order": "spins opposed in half of the Co–Co pairs at 2.80 Å, all at 3.96 Å and none at 8.17 Å (1.0 μB on Co)", "energy_meV_per_magnetic_atom": 32}, {"order": "spins opposed in all of the Co–Co pairs at 2.80 Å, none at 3.96 Å and none at 8.17 Å (0.5 μB on Co)", "energy_meV_per_magnetic_atom": 97}]}, "structure": {"origin_choice": 2, "cell": {"a": 3.961, "c": 8.166}, "sites": [["Sm", "2c", 0.25, 0.25, 0.358], ["Co", "2a", 0.75, 0.25, 0], ["As", "2c", 0.25, 0.25, 0.8557], ["O", "2b", 0.75, 0.25, 0.5]], "relaxed_in": "r²SCAN", "starting_structure": "a calculated one from the Materials Project"}, "measured": ["The measured magnetic order of its Co atoms is antiferromagnetic, by magnetisation and heat capacity, on a polycrystal, at low temperature (Awana et al., arXiv:1001.3719, 2010).", "A real order can be non-collinear, or repeat over a longer distance than any of the few arrangements that are calculated."], "ground_state": {"method": "r²SCAN", "program": "our DFT code", "energy_above_hull_meV_per_atom": 0}, "notes_on_the_results": {"notes": ["By their coarse meshes of k-points, the list's energies can be several meV off.", "The magnetic order is undecided, since the lowest states are too close to rank with confidence. One of them has opposed spins and no net moment, and the values are for another.", "This is the lowest state found from 11 collinear starts. The list's distances and energies, per Co, are from rougher runs with fewer k-points, on the structure relaxed from parallel spins. With the full k-points, and relaxed only where that promised a gain, the best other state lies within 0.1 meV per Co of it. The list leaves out further states, from +36 up."]}}